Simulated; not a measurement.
{"formula": "Sr3ZnGe2", "space_group": "Pnma", "property": "electric field gradients and quadrupole couplings", "method": {"name": "r²SCAN", "program": "dft", "known_error": "In our tests on 74 crystals, 83 quadrupole couplings of various elements lay typically 10% from the measured ones, and within 25% four times in five, though small ones can be far off."}, "notes": ["The gradients are for atoms at rest. Vzz is the tensor's principal value of largest size. A coupling is the size of eQVzz/h, for the isotope's tabulated quadrupole moment Q (Stone, IAEA, INDC(NDS)-0833, 2021). A site's number counts its element's sites in the structure's order."], "caution": "Some of these results are doubtful; see the notes after them.", "values": {"sites": {"Sr1": {"Vzz_1e21_V_per_m2": 3.81, "asymmetry": 0.78, "isotope": "87Sr", "quadrupole_coupling_size_MHz": 28.1, "highest_NQR_line_MHz": 4.44}, "Sr2": {"Vzz_1e21_V_per_m2": -3.81, "asymmetry": 0.99, "isotope": "87Sr", "quadrupole_coupling_size_MHz": 28.1, "highest_NQR_line_MHz": 4.28}, "Sr3": {"Vzz_1e21_V_per_m2": 6.85, "asymmetry": 0.28, "isotope": "87Sr", "quadrupole_coupling_size_MHz": 50.5, "highest_NQR_line_MHz": 8.36}, "Zn": {"Vzz_1e21_V_per_m2": 9.63, "asymmetry": 0.04, "Vzz_axis": "at 87° to its shortest bond (to Ge)", "isotope": "67Zn", "quadrupole_coupling_size_MHz": 28.4, "highest_NQR_line_MHz": 8.52}, "Ge1": {"Vzz_1e21_V_per_m2": -8.8, "asymmetry": 0.48, "isotope": "73Ge", "quadrupole_coupling_size_MHz": 41.7, "highest_NQR_line_MHz": 6.82}, "Ge2": {"Vzz_1e21_V_per_m2": 6.04, "asymmetry": 0.3, "isotope": "73Ge", "quadrupole_coupling_size_MHz": 28.6, "highest_NQR_line_MHz": 4.73}}}, "structure": {"cell": {"a": 12.473, "b": 4.503, "c": 12.757}, "sites": [["Sr", "4c", 0.062, 0.25, 0.1202], ["Sr", "4c", 0.1988, 0.25, 0.8122], ["Sr", "4c", 0.3756, 0.25, 0.0596], ["Zn", "4c", 0.1306, 0.25, 0.3709], ["Ge", "4c", 0.304, 0.25, 0.485], ["Ge", "4c", 0.4648, 0.25, 0.8169]], "relaxed_in": "r²SCAN", "starting_structure": "a calculated one from the Alexandria database"}, "ground_state": {"method": "r²SCAN", "program": "dft", "energy_above_hull_meV_per_atom": 47, "magnetic_order": "none"}, "notes_on_the_results": {"notes": ["Among the atoms of Zn, Vzz lies along 2 different directions.", "At Sr1, Sr2, Sr3, Ge1 and Ge2, a coarser mesh of k-points may change the gradient by up to a quarter, or by 0.04 × 10²¹ V/m² where it is small.", "Where the asymmetry is near 1, Vzz's sign and axis say little."]}, "run_times": {"this_property": ["r²SCAN single point with electric field gradients, 2 runs (24 atoms): 15 s (126 k-points) and 50 s (264 k-points) on 16 vCPUs (AMD EPYC)."]}}